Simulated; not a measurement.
{"formula": "Sr2Cr2O5N", "space_group": "P4/mmm", "property": "Bader charges", "method": {"name": "r²SCAN+U (U = 1 eV on Cr), with Bader's analysis of the density", "program": "our DFT code", "known_error": "In our tests on over 100 crystals, our DFT code's and VASP's mean charges of an element differed by 0.01 e in the median, and by about 0.3 e at most, in perchlorates, where our DFT code's match a calculation with all the electrons."}, "notes": ["Sites are numbered by element in the order of the structure's list, and are given only where an element's atoms differ by 0.05 e or more.", "A range is over the atoms of one site, which the magnetic order or its distortion makes unlike.", "A Bader charge is not an oxidation state: in a salt it's usually smaller, and in an alloy it also counts how the atoms share the space.", "Our own script averages the atoms' charges, and gives any maximum of the density on a bond between two like atoms of a non-metal or metalloid to those atoms.", "Electrons between the atoms, as in an electride, count as an atom's unless the density has a maximum there.", "The remaining notes are on the crystal's structure and ground state.", "r²SCAN+U can choose the wrong magnetic order, or give one to a crystal that really has none."], "caution": "The crystal's structure or ground state is in some doubt; see the notes after the results.", "structure": {"cell": {"a": 3.872, "c": 7.47}, "sites": [["Sr", "1a", 0, 0, 0], ["Sr", "1b", 0, 0, 0.5], ["Cr", "2h", 0.5, 0.5, 0.2591], ["O", "1c", 0.5, 0.5, 0], ["O", "4i", 0, 0.5, 0.2525], ["N", "1d", 0.5, 0.5, 0.5]], "relaxed_in": "r²SCAN+U (U = 1 eV on Cr)", "starting_structure": "a calculated one from the Open Quantum Materials Database"}, "values": {"mean_charges_e": {"Sr": 1.62, "Cr": 2.02, "O": -1.24, "N": -1.08}, "charges_of_unlike_sites_e": {"O1": -1.24, "O2": {"from": -1.28, "to": -1.2}}, "mean_basin_volumes_Å3": {"Sr": 14.7, "Cr": 6.7, "O": 11.6, "N": 11.2}}, "ground_state": {"method": "r²SCAN+U", "program": "our DFT code", "energy_above_hull_meV_per_atom": 252, "magnetic_order": "antiferromagnetic", "kind_of_order_is_decided_in_this_method": false}, "notes_on_the_results": {"notes": ["The remaining notes are on the crystal's structure and ground state.", "The magnetic order is undecided, since the states that were compared may fill their orbitals differently.", "In its magnetic order, a distortion strains the crystal by up to 1.3%, which is averaged out in the structure that is given.", "The crystal comes out as a metal with its U, which suits insulators: a U favours moments, and an order of charges or orbitals that would open a gap can be missed."]}, "run_times": {"this_property": ["Our DFT code, r²SCAN+U single point with Bader charges (20 atoms, 400 k-points, spin-polarised): 23 s on 16 vCPUs (AMD EPYC)."]}}